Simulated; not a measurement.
{"formula": "BaThV2O8", "space_group": "P-3m1", "property": "electric field gradients and quadrupole couplings", "method": {"name": "r²SCAN", "program": "dft", "known_error": "In our tests on 74 crystals, 83 quadrupole couplings of various elements lay typically 10% from the measured ones, and within 25% four times in five, though small ones can be far off."}, "notes": ["The gradients are for atoms at rest. Vzz is the tensor's principal value of largest size. A coupling is the size of eQVzz/h, for the isotope's tabulated quadrupole moment Q (Stone, IAEA, INDC(NDS)-0833, 2021). A site's number counts its element's sites in the structure's order.", "Spin–orbit coupling is left out, which can move the gradients at and beside Th. In our tests it moved some heavy elements' by next to nothing, and Bi's in Bi₂Se₃ by over half.", "We haven't compared a gradient at Th with measurement, so the known error doesn't cover it.", "The remaining notes are on the crystal's structure and ground state.", "In our tests on thirteen oxides of pentavalent V, the gap in r²SCAN was from 13% narrower than the measured one to 30% wider, and more often wider."], "caution": "The crystal's structure or ground state is in some doubt; see the notes after the results.", "values": {"sites": {"Ba": {"Vzz_1e21_V_per_m2": -15.0, "asymmetry": 0.0, "isotope": "137Ba", "quadrupole_coupling_size_MHz": 85.3, "highest_NQR_line_MHz": 42.7}, "Th": {"Vzz_1e21_V_per_m2": -62.9, "asymmetry": 0.0, "isotope": "229Th", "quadrupole_coupling_size_MHz": 4729, "highest_NQR_line_MHz": 1419}, "V": {"Vzz_1e21_V_per_m2": -0.97, "asymmetry": 0.0, "Vzz_axis": "along c (towards a neighbouring O)", "isotope": "51V", "quadrupole_coupling_size_MHz": 1.22, "highest_NQR_line_MHz": 0.261}, "O1": {"Vzz_1e21_V_per_m2": -0.36, "asymmetry": 0.0, "isotope": "17O", "quadrupole_coupling_size_MHz": 0.22, "highest_NQR_line_MHz": 0.066}, "O2": {"Vzz_1e21_V_per_m2": 2.2, "asymmetry": 0.27, "isotope": "17O", "quadrupole_coupling_size_MHz": 1.36, "highest_NQR_line_MHz": 0.402}}}, "structure": {"cell": {"a": 5.767, "c": 7.666}, "sites": [["Ba", "1a", 0, 0, 0], ["Th", "1b", 0, 0, 0.5], ["V", "2d", "1/3", "2/3", 0.2241], ["O", "2d", "1/3", "2/3", 0.0104], ["O", "6i", 0.1692, 0.8308, 0.2973]], "relaxed_in": "r²SCAN", "starting_structure": "a calculated one from the Alexandria database"}, "ground_state": {"method": "r²SCAN", "program": "dft", "energy_above_hull_meV_per_atom": 56, "magnetic_order": "none"}, "notes_on_the_results": {"notes": ["By Löwdin's projections, V's d orbitals hold 3.28 electrons, and dxy + dx²−y² − (dxz + dyz)/2 − dz² is −0.14, with z along the axis of Vzz. These counts move charge from anions to cations, so they compare only between sites with like neighbours, and to about 0.03 electron. A positive imbalance makes Vzz more positive, but uneven p orbitals, which aren't counted, often outweigh it.", "The remaining notes are on the crystal's structure and ground state.", "The crystal lies 56 meV per atom above another structure of this formula, one built by analogy with a form of BaThP₂O₈, in space group C2/c."]}, "run_times": {"this_property": ["r²SCAN single point with electric field gradients (12 atoms, 240 k-points): 10 s on 4 vCPUs (Intel Xeon).", "r²SCAN single point (12 atoms, 240 k-points): 11 s on 4 vCPUs (Intel Xeon).", "Together these used 84 vCPU-seconds."]}}